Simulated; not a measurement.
{"formula": "AlAmTeO6", "space_group": "P-31c", "property": "electric field gradients and quadrupole couplings", "method": {"name": "r²SCAN", "program": "dft", "known_error": "In our tests on 74 crystals, none a known magnet or with a U, 83 quadrupole couplings lay typically 10% from the measured ones, but small ones can be far off, and in four salts with nearly degenerate d orbitals Fe's Mössbauer splittings were mostly 1.6 to 3 times too large."}, "notes": ["The gradients are for atoms at rest. Vzz is the tensor's principal value of largest size. A coupling is the size of eQVzz/h, for the isotope's tabulated quadrupole moment Q (Stone, IAEA, INDC(NDS)-0833, 2021).", "Spin–orbit coupling is left out, which can move the gradients at and beside Am and Te. In our tests it moved some heavy elements' by next to nothing, and Bi's in Bi₂Se₃ by over half.", "The remaining notes are on the crystal's structure and ground state.", "Nearly all the compounds of Am from which the hull is built are copies of like elements' compounds, so a missing competing phase is likelier than usual.", "A partly filled 5f shell has several states in r²SCAN, and a calculation can end in one that is up to 0.1 eV per atom above the lowest, with another gap and another ranking of the magnetic orders. In our tests against measurement, r²SCAN bound trivalent americium too weakly, by about 0.8 eV for each Am atom, and tetravalent by 0.4. So it can make americium divalent where it really isn't.", "The ground state's moments on americium are the spins alone, without the orbital moments that spin–orbit coupling brings. In trivalent americium, the usual kind, the orbital moment cancels the spin, so americium may really have no moment.", "r²SCAN puts the filled 5f levels of americium too high and the empty ones too low, so the real gap may be much wider than r²SCAN's, as it was by 1.5 to 2 eV in our tests of three dioxides.", "With spin–orbit coupling a gap in r²SCAN is usually too narrow, so it needn't be nearer the real one than the gap without.", "r²SCAN can choose the wrong magnetic order, or give one to a crystal that really has none."], "caution": "The crystal's structure or ground state is in some doubt; see the notes after the results.", "values": {"sites": {"Al": {"Vzz_1e21_V_per_m2": 0.4, "asymmetry": 0.26, "Vzz_axis": "at 51° to its shortest bond (to O)", "isotope": "27Al", "quadrupole_coupling_size_MHz": 1.41, "highest_NQR_line_MHz": 0.418}, "Am": {"Vzz_1e21_V_per_m2": null}, "Te": {"Vzz_1e21_V_per_m2": 2.32, "asymmetry": 0.34}, "O": {"Vzz_1e21_V_per_m2": 10.1, "asymmetry": 0.45, "isotope": "17O", "quadrupole_coupling_size_MHz": 6.24, "highest_NQR_line_MHz": 1.8}}}, "structure": {"cell": {"a": 5.05, "c": 10.214}, "sites": [["Al", "2c", "1/3", "2/3", 0.25], ["Am", "2b", 0, 0, 0], ["Te", "2d", "2/3", "1/3", 0.25], ["O", "12i", 0.0022, 0.3728, 0.1458]], "relaxed_in": "r²SCAN", "starting_structure": "a guess, made by putting other elements into another crystal's structure, with its cell estimated from like compounds, by learned potentials and a fit to DFT's volumes"}, "ground_state": {"method": "r²SCAN", "program": "dft", "energy_above_hull_meV_per_atom": 0, "magnetic_order": "ferromagnetic", "kind_of_order_is_decided_in_this_method": false}, "notes_on_the_results": {"notes": ["In 10²¹ V/m², Vzz comes out as −23.8 (asymmetry 0.77) at Am. That isn't given as a value, since the f shell may be partly filled, and this calculation can't be relied on for which of its orbitals are filled.", "By Löwdin's projections, Al's p orbital along the axis of Vzz holds 0.42 electrons, and the two across it 0.43 each on average. These counts move charge from anions to cations, so they compare only between sites with like neighbours, and to about 0.03 electron. In our tests an imbalance of under 0.2 electron followed the gradient poorly.", "The gradients are those of the magnetic state, whose order, uneven filling of the orbitals or slight distortion can give a site a gradient or an asymmetry that the structure's symmetry forbids. Where it makes a site's atoms differ, the largest is given. Vzz runs from +9.8 to +10.1 at O. An NQR line leaves out the hyperfine field of that order, which would split it.", "The remaining notes are on the crystal's structure and ground state.", "The magnetic order is undecided, since the lowest states are too close to rank with confidence.", "A distortion to a lower symmetry strains the crystal by up to 0.8% and shifts atoms by up to 0.02 Å, which is averaged out in the structure that is given."]}, "run_times": {"this_property": ["r²SCAN single point with electric field gradients (18 atoms, 180 k-points, spin-polarised): 54 s on 16 vCPUs (Intel Xeon).", "r²SCAN single point (18 atoms, 180 k-points, spin-polarised): 83 s on 16 vCPUs (Intel Xeon).", "Together these used 37 vCPU-minutes."]}}